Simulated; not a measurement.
{"formula": "Rb2SrPu3O12", "space_group": "P-1", "property": "band gap", "method": {"name": "HSE06, without phonons or spin–orbit coupling", "program": "dft", "known_error": "We have no test on such magnets, and in our tests on four magnetic dioxides of actinides HSE06 missed the measured gap by 0.3 eV on average."}, "notes": ["The least direct gap is taken within one spin.", "Spin–orbit coupling, which is left out, splits a partly filled f shell, and may change this gap markedly.", "Coordinates of k are in the reciprocal axes of the conventional cell.", "The remaining notes are on the crystal's structure and ground state.", "A partly filled 5f shell has several states in r²SCAN, and a calculation can end in one that is up to 0.1 eV per atom above the lowest, with another gap and another ranking of the magnetic orders. An order of the 5f electrons can distort a crystal far more here than it really does: in our tests it strained a cubic one by 3.5%.", "r²SCAN puts the filled 5f levels of plutonium too high and the empty ones too low, so the real gap may be much wider than r²SCAN's, as it was by 1.5 to 2 eV in our tests of three dioxides.", "r²SCAN can choose the wrong magnetic order, or give one to a crystal that really has none."], "caution": "The crystal's structure or ground state is in some doubt; see the notes after the results.", "structure": {"cell": {"a": 7.175, "b": 7.318, "c": 7.351, "alpha": 65.31, "beta": 64.82, "gamma": 65.03}, "sites": [["Rb", "2i", 0.348, 0.3935, 0.3968], ["Sr", "1a", 0, 0, 0], ["Pu", "1b", 0, 0, 0.5], ["Pu", "1c", 0, 0.5, 0], ["Pu", "1d", 0.5, 0, 0], ["O", "2i", 0.0045, 0.6882, 0.6832], ["O", "2i", 0.1954, 0.9861, 0.6065], ["O", "2i", 0.2005, 0.6026, 0.9835], ["O", "2i", 0.2269, 0.2581, 0.882], ["O", "2i", 0.2362, 0.8793, 0.2539], ["O", "2i", 0.4854, 0.8693, 0.8523]], "relaxed_in": "r²SCAN", "starting_structure": "a calculated one from the Alexandria database"}, "values": {"band_gap_eV": 2.73, "gap_type": "indirect", "valence_top_at": "zone-boundary point k = (0, 0.5, 0)", "conduction_bottom_at": "zone-boundary point k = (0.5, 0.5, 0.5)", "least_direct_gap_eV": 2.81, "least_direct_gap_at": "zone-boundary point k = (0, 0.5, 0)", "band_gap_with_spin_orbit_eV": null}, "ground_state": {"method": "r²SCAN", "program": "dft", "energy_above_hull_meV_per_atom": 18, "band_gap_eV": 1.08, "band_gap_with_spin_orbit_eV": 0.79, "magnetic_order": "ferrimagnetic"}, "notes_on_the_results": {"notes": ["Both edges belong to the majority spin.", "HSE06 with spin–orbit coupling isn't set up here for magnets. The change that the coupling makes in r²SCAN would leave a gap of 2.44 eV, but what it does to this partly filled shell there needn't hold in HSE06.", "The remaining notes are on the crystal's structure and ground state.", "The crystal's relaxation began in space group R-3m with 18 atoms in the primitive cell, and didn't keep that symmetry.", "The ground state's moments on plutonium are the spins alone, without the orbital moments that spin–orbit coupling brings. The real moments on plutonium, and their order, may be quite different, or they may vanish.", "Against the structure on which the magnetic orders were first compared, the lowest one's relaxation strains the crystal by up to 3.5% and shifts atoms by up to 1.10 Å."]}, "run_times": {"this_property": ["HSE06 single point with band energies, 2 runs (18 atoms, 3×3×3 k-mesh, bands at 7 k-points, spin-polarised): 9.0 to 18 min each on 16 vCPUs.", "PBEsol+U single point, 2 runs (18 atoms, 12 k-points, spin-polarised): 28 to 79 s each on 4 vCPUs (Intel Xeon).", "PBEsol+U search for the lowest filling of the orbitals (18 atoms, 12 k-points, spin-polarised, light settings): 1.9 min on 4 vCPUs (Intel Xeon).", "Together these used 7.4 vCPU-hours."]}}